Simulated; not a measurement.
{"formula": "Sc4Co2Ag", "space_group": "R-3m", "property": "Bader charges", "method": {"name": "r²SCAN, with Bader's analysis of the density", "program": "our DFT code", "known_error": "In our tests on over 100 crystals, our DFT code's and VASP's mean charges of an element differed by 0.01 e in the median, and by about 0.3 e at most, in perchlorates, where our DFT code's match a calculation with all the electrons."}, "notes": ["Sites are numbered by element in the order of the structure's list, and are given only where an element's atoms differ by 0.05 e or more.", "A Bader charge is not an oxidation state: in a salt it's usually smaller, and in an alloy it also counts how the atoms share the space.", "Our own script averages the atoms' charges, and gives any maximum of the density on a bond between two like atoms of a non-metal or metalloid to those atoms.", "Electrons between the atoms, as in an electride, count as an atom's unless the density has a maximum there.", "The remaining notes are on the crystal's structure and ground state.", "r²SCAN puts the magnetic metals Cr, Fe and Co too low in energy beside many of their compounds, so one that has been made can seem unstable, most of all where that element is among its competing phases.", "r²SCAN can give a metal moments that are too large, or that the real one lacks, and can choose the wrong order."], "caution": "The crystal's structure or ground state is in some doubt; see the notes after the results.", "structure": {"cell": {"a": 4.543, "c": 21.599}, "sites": [["Sc", "6c", 0, 0, 0.1322], ["Sc", "6c", 0, 0, 0.3846], ["Co", "6c", 0, 0, 0.2538], ["Ag", "3a", 0, 0, 0]], "relaxed_in": "r²SCAN", "starting_structure": "a guess, made by putting other elements into a known structure and scaling its cell"}, "values": {"mean_charges_e": {"Sc": 1.37, "Co": -2.02, "Ag": -1.44}, "charges_of_unlike_sites_e": {"Sc1": 1.3, "Sc2": 1.44}, "mean_basin_volumes_Å3": {"Sc": 12.6, "Co": 27.1, "Ag": 23.9}}, "ground_state": {"method": "r²SCAN", "program": "our DFT code", "energy_above_hull_meV_per_atom": 148, "magnetic_order": "antiferromagnetic"}, "notes_on_the_results": {"notes": ["The remaining notes are on the crystal's structure and ground state.", "In its magnetic order, a distortion strains the crystal by up to 0.3% and shifts atoms by up to 0.01 Å, which is averaged out in the structure that is given."]}, "run_times": {"this_property": ["Our DFT code, r²SCAN single point with Bader charges (14 atoms, 432 k-points, spin-polarised): 85 s on 16 vCPUs (Intel Xeon)."]}}